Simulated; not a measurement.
{"formula": "CuSeF", "space_group": "P2/m", "property": "magnetic ordering temperature, exchange couplings and magnons", "method": {"name": "r²SCAN linear response, with a classical Monte Carlo", "program": "The DFT code and UppASD 6.0.2", "known_error": "Our tests had too few crystals with such spins to give its error, but a weak ferromagnet's temperature can be over ten times too high."}, "notes": ["These values belong to the calculated collinear order, which may well not be the real one, and another order would have others.", "The spins are turned slightly, with all the electrons free to relax, and the energy is mapped on E = −Σ J e·e over pairs of unit vectors, so a positive J favours parallel spins.", "The response is on a k-mesh of 480 points, with 132 empty bands and a smearing of 0.1 eV.", "The model leaves out anisotropy, which can hold a collinear order against a small gain.", "The Curie–Weiss temperature is much rougher than an ordering temperature, and can have the wrong sign where couplings compete.", "A coupling's neighbours are the number of such pairs that an atom of its first site has, on average.", "An element's sites are numbered as they come in the structure.", "The remaining notes are on the crystal's structure and ground state.", "Without a U, r²SCAN can turn an insulating oxide or halide with moments into a metal."], "caution": "Some of these results are doubtful; see the notes after them.", "structure": {"cell": {"a": 4.981, "b": 3.397, "c": 5.677, "beta": 104.9}, "sites": [["Cu", "1a", 0, 0, 0], ["Cu", "1h", 0.5, 0.5, 0.5], ["Se", "2m", 0.2024, 0, 0.6503], ["F", "2n", 0.2501, 0.5, 0.1606]], "relaxed_in": "r²SCAN", "starting_structure": "a calculated one from the Open Quantum Materials Database"}, "values": {"neel_temperature_K": null, "mean_field_temperature_K": null, "curie_weiss_temperature_K": -3.7, "model_keeps_the_order": false, "magnon_bandwidth_meV": null, "mean_spins_with_what_they_induce_μB": {"Cu1": 0.3, "Cu2": 0.14}, "chief_couplings": [{"pair": "Cu1–Cu1", "distance_Å": 3.4, "neighbours": 2, "spins": "opposed", "J_meV": 0.11}, {"pair": "Cu1–Cu1", "distance_Å": 4.98, "neighbours": 2, "spins": "parallel", "J_meV": 0.7}, {"pair": "Cu1–Cu1", "distance_Å": 5.68, "neighbours": 2, "spins": "opposed", "J_meV": -3.12}, {"pair": "Cu1–Cu1", "distance_Å": 6.03, "neighbours": 4, "spins": "opposed", "J_meV": 0.54}, {"pair": "Cu1–Cu1", "distance_Å": 6.52, "neighbours": 2, "spins": "opposed", "J_meV": -0.45}, {"pair": "Cu1–Cu1", "distance_Å": 6.62, "neighbours": 2, "spins": "parallel", "J_meV": 0.6}, {"pair": "Cu1–Cu1", "distance_Å": 6.62, "neighbours": 2, "spins": "parallel", "J_meV": 0.31}, {"pair": "Cu2–Cu2", "distance_Å": 3.4, "neighbours": 2, "spins": "opposed", "J_meV": -0.22}, {"pair": "Cu1–Cu2", "distance_Å": 3.68, "neighbours": 2, "spins": "parallel", "J_meV": 0.08}, {"pair": "Cu1–Cu2", "distance_Å": 3.68, "neighbours": 2, "spins": "opposed", "J_meV": 0.01}, {"pair": "Cu1–Cu2", "distance_Å": 4.56, "neighbours": 4, "spins": "half opposed", "J_meV": 0.22}]}, "ground_state": {"method": "r²SCAN", "program": "dft", "energy_above_hull_meV_per_atom": 91, "magnetic_order": "antiferromagnetic", "kind_of_order_is_decided_in_this_method": false}, "notes_on_the_results": {"notes": ["No d or f shell in it has a moment of over 0.25 μB, so the model takes the atoms with the largest moments for its spins. Such moments needn't act as rigid spins, so its temperatures may be far off.", "An oxide or a halide without a gap is often a false metal, whose couplings can be far from the real crystal's.", "In this calculation it is a metal.", "All of one atom's couplings add up to: Cu1 +8.21, Cu2 +1.23 meV. In such a sum each counts as positive where it favours this order. The model fades them out between 7 and 14 Å, and each sum is of the faded ones, though the chief couplings are given whole. Pairs that the crystal's symmetry relates have different couplings in this order, which no Heisenberg model on a rigid lattice would give. The couplings are therefore averaged, and then add up to: Cu1 +7.99, Cu2 +1.01 meV. In the model, parallel spins lie 2.3 meV per spin above this order, with the structure held.", "Cooled in UppASD, the model ends in a spiral or canted state, 0.52 meV per spin below this order. That gain is 18.7% of the cooled state's energy. In that state the Cu1–Cu1 pairs at 6.03 Å that are opposed in this order have a mean cosine of +1.00, and the Cu1–Cu1 pairs at 6.62 Å that are parallel in this order have a mean cosine of −1.00. That is for the averaged couplings. With those that were calculated, a small turn lowers this order's energy markedly, so a canted state or another order may lie lower.", "In a classical Monte Carlo (UppASD) the cooled state orders at 25 K, against 39 K in mean field. Since that state isn't the collinear order that was calculated, neither of its temperatures is given as a value. Couplings from small turns may not hold so far from the calculated order, so they suggest only that turning some spins would lower it. Moments this small change their size as they turn, which the model leaves out, so the temperatures may be wrong by a factor of two or more.", "The remaining notes are on the crystal's structure and ground state.", "Another structure of this formula, one from Alexandria in space group C2/m, lies 13 meV per atom below the crystal.", "The magnetic order is undecided, since the lowest states are too close to rank with confidence. DFT often gives a metal weak moments that the real one lacks, so this one's may not be real."]}, "run_times": {"this_property": ["r²SCAN single point (12 atoms, 80 k-points, spin-polarised, light settings): 9 s on 16 vCPUs (AMD EPYC).", "r²SCAN single point with exchange couplings (12 atoms, 480 k-points, spin-polarised): 2.1 h on 16 vCPUs (AMD EPYC).", "UppASD, classical Heisenberg Monte Carlo temperature scan with the model's ground state (4 spins and 492 couplings per cell, supercells of some thousands of spins): 29 s on 16 vCPUs (Intel Xeon).", "Together these used 33 vCPU-hours."]}}